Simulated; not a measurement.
{"conductor": "Ir (fcc)", "space_group": "Fm-3m (225)", "shape": "a free-standing (100) film", "atoms_in_the_bare_cut's_repeat": "Ir6", "cover_on_the_upper_face": "N", "nominal_thickness_nm_at_r²SCAN's_lattice": 1.16, "series": ["The (100) films of Ir (fcc), with N on the upper face", "Covers on the 1.16 nm (100) film of Ir (fcc)"], "about": "The ballistic conductance counts the channels that are open along the current, with the atoms at rest. It's the most that this perfect periodic structure could pass, with ideal contacts, and isn't a resistivity: a real line conducts far less once it's longer than a mean free path, and roughness can scatter its surface's states most.", "method": "Plane-wave PAW DFT in VASP, in r²SCAN, PBEsol, RPBE and PBEsol+SOC, at 450 eV, with the datasets N and Ir, about 13 Å of vacuum and no dipole correction. The structure is r²SCAN's, and in PBEsol and RPBE it's scaled evenly to that method's own bulk volume, without being relaxed again. PBEsol+SOC adds spin–orbit coupling to PBEsol's converged potential, without further self-consistency. The self-consistent run, which gives the work function, has a Gaussian smearing of 0.06 eV, and k-points that span 60 Å or more. In its fixed potential we took the bands and their slopes at 702 k-points in r²SCAN, on a mesh that is 3 times as fine near the Fermi level. Our own script then continued each level linearly across its cell of that mesh, found the chemical potential at 300 K, and averaged the number of open channels over the electrons' energies. The bulk's values are calculated likewise, along the same direction. The nominal thickness is that of a layer that holds the conductor's atoms at the bulk's mean volume for an atom. The adsorption energy is over the bare film and half of a molecule of N2, at 0 K and with no zero-point energy, so a negative one binds. 1 fΩ m² is 10⁻¹⁵ Ω m², and one quantum is 77.5 µS.", "structure_found_by": "It's a flat cut through the crystal. It keeps r²SCAN's bulk lattice along its plane, in the shortest repeat. PBEsol relaxed all its atoms, both as cut and from a shaken start with no symmetry. The shaken one ended no lower, to within 4 meV, so r²SCAN then relaxed the other. Longer repeats and other packings weren't searched, so it needn't be the lowest form, and a real film might reconstruct or break up. One N atom in each 2 of those repeats was then set on the upper face at 6 places in turn, and the whole film was shaken and relaxed in PBEsol. Those ended up to 1.16 eV apart, and r²SCAN relaxed the lowest, in any symmetry that it nearly had and that cost it no energy. It did the same for the next that was over 0.02 eV higher, and this is the lower of the two. Other coverages, other orders and starts beneath the face weren't tried. The cover has one atom in every 2 repeats of the bare film, or 6.7 per nm². It's perfectly ordered, so it changes the bands but scatters nothing. Its atoms lie 3.9 Å apart, in rows that are 3.9 Å apart and run at 45° to [011] and 0° to [001]. r²SCAN's relaxation has 0.1 eV of smearing, and k-points that span 40 Å or more. With those it also tried a start with parallel moments and one with mixed signs. No moment of 0.1 μB stayed that lowers the cell by 3 meV, so the final runs start with no spin.", "tests": "Our sums gave free electrons' exact conductance within 1% in one, two and three dimensions, but they can miscount at a node or a small gap, usually upwards, unless the mesh there is very fine. Several metals' bulk conductances are within about 1% of those that a second code, our DFT code, gave by another method, and CoSi's and CuAl2's within 3%. A finer mesh moved most tested bulks' by at most about 1%. In seven films, of Cu, Ru, Mo, NiAl, MoP, CoSi and NbAs, a cutoff of 600 eV, 5 Å more vacuum, denser k-points or a finer mesh for the bands moved r²SCAN's conductance by at most 1.1%, its excess energy by 0.4% and its work function by 0.03 eV (0.7%). ", "lab_check": "The conductance hasn't been checked against measurements. The work functions missed our check, on 24 clean faces of ten elements, in films of 1.5 nm or more, against Derry, Kern and Worth's recommended values (as arXiv:1902.07811 quotes them). On average r²SCAN's were 0.28 eV (5.9%) off, PBEsol's 0.20 eV (4.2%) and RPBE's 0.41 eV (8.7%), mostly too low, where our mark was 5%. Their changes between faces were 38 to 43% off, against a mark of 35%, though about 89% had the right sign.", "results": {"r²SCAN": {"ballistic_conductance_along": {"[011]": {"in_quanta_of_2e2_over_h_per_nm_of_width": 18.1, "per_area_of_the_cross_section_per_fOhm_m2": 1.21, "the_bulk's_per_fOhm_m2": 2.01, "over_the_bulk's": 0.605, "over_the_bare_film's": 0.706, "quanta_with_the_chemical_potential_shifted_by_eV": {"-0.2": 18.5, "-0.1": 17.1, "+0.1": 18.7, "+0.2": 18.9}, "conductivity_over_the_bulk's_if_all_states_had_one_lifetime": 0.406}, "[001]": {"in_quanta_of_2e2_over_h_per_nm_of_width": 19.6, "per_area_of_the_cross_section_per_fOhm_m2": 1.31, "the_bulk's_per_fOhm_m2": 2.02, "over_the_bulk's": 0.649, "over_the_bare_film's": 0.746, "quanta_with_the_chemical_potential_shifted_by_eV": {"-0.2": 19.3, "-0.1": 18.0, "+0.1": 20.4, "+0.2": 21.0}, "conductivity_over_the_bulk's_if_all_states_had_one_lifetime": 0.406}}, "density_of_states_at_the_chemical_potential_per_eV_and_atom_of_the_conductor": 1.13, "the_bulk's_density_of_states": 0.876, "mean_of_the_two_faces'_work_functions_eV": 5.61, "adsorption_energy_eV_per_atom": 0.06}, "PBEsol": {"lengths_scaled_by": 0.9951, "ballistic_conductance_along": {"[011]": {"in_quanta_of_2e2_over_h_per_nm_of_width": 18.9, "per_area_of_the_cross_section_per_fOhm_m2": 1.28, "the_bulk's_per_fOhm_m2": 2.04, "over_the_bulk's": 0.625, "over_the_bare_film's": 0.737, "quanta_with_the_chemical_potential_shifted_by_eV": {"-0.2": 19.2, "-0.1": 17.4, "+0.1": 19.4, "+0.2": 19.0}, "conductivity_over_the_bulk's_if_all_states_had_one_lifetime": 0.412}, "[001]": {"in_quanta_of_2e2_over_h_per_nm_of_width": 20.2, "per_area_of_the_cross_section_per_fOhm_m2": 1.36, "the_bulk's_per_fOhm_m2": 2.06, "over_the_bulk's": 0.66, "over_the_bare_film's": 0.766, "quanta_with_the_chemical_potential_shifted_by_eV": {"-0.2": 19.8, "-0.1": 18.3, "+0.1": 21.0, "+0.2": 21.0}, "conductivity_over_the_bulk's_if_all_states_had_one_lifetime": 0.412}}, "density_of_states_at_the_chemical_potential_per_eV_and_atom_of_the_conductor": 1.15, "the_bulk's_density_of_states": 0.895, "mean_of_the_two_faces'_work_functions_eV": 5.62, "adsorption_energy_eV_per_atom": -0.22}, "RPBE": {"lengths_scaled_by": 1.0091, "ballistic_conductance_along": {"[011]": {"in_quanta_of_2e2_over_h_per_nm_of_width": 18.4, "per_area_of_the_cross_section_per_fOhm_m2": 1.23, "the_bulk's_per_fOhm_m2": 1.99, "over_the_bulk's": 0.615, "over_the_bare_film's": 0.724, "quanta_with_the_chemical_potential_shifted_by_eV": {"-0.2": 19.2, "-0.1": 17.1, "+0.1": 18.7, "+0.2": 18.9}, "conductivity_over_the_bulk's_if_all_states_had_one_lifetime": 0.405}, "[001]": {"in_quanta_of_2e2_over_h_per_nm_of_width": 19.8, "per_area_of_the_cross_section_per_fOhm_m2": 1.31, "the_bulk's_per_fOhm_m2": 2.01, "over_the_bulk's": 0.654, "over_the_bare_film's": 0.757, "quanta_with_the_chemical_potential_shifted_by_eV": {"-0.2": 19.9, "-0.1": 18.1, "+0.1": 20.4, "+0.2": 20.9}, "conductivity_over_the_bulk's_if_all_states_had_one_lifetime": 0.405}}, "density_of_states_at_the_chemical_potential_per_eV_and_atom_of_the_conductor": 1.25, "the_bulk's_density_of_states": 0.967, "mean_of_the_two_faces'_work_functions_eV": 5.39, "adsorption_energy_eV_per_atom": 0.43}, "PBEsol+SOC": {"lengths_scaled_by": 0.9951, "ballistic_conductance_along": {"[011]": {"in_quanta_of_2e2_over_h_per_nm_of_width": 17.0, "per_area_of_the_cross_section_per_fOhm_m2": 1.14, "the_bulk's_per_fOhm_m2": 1.94, "over_the_bulk's": 0.59, "over_the_bare_film's": 0.79, "quanta_with_the_chemical_potential_shifted_by_eV": {"-0.2": 17.1, "-0.1": 16.6, "+0.1": 17.0, "+0.2": 15.8}, "conductivity_over_the_bulk's_if_all_states_had_one_lifetime": 0.351}, "[001]": {"in_quanta_of_2e2_over_h_per_nm_of_width": 17.6, "per_area_of_the_cross_section_per_fOhm_m2": 1.19, "the_bulk's_per_fOhm_m2": 1.95, "over_the_bulk's": 0.61, "over_the_bare_film's": 0.78, "quanta_with_the_chemical_potential_shifted_by_eV": {"-0.2": 17.7, "-0.1": 17.2, "+0.1": 17.8, "+0.2": 16.9}, "conductivity_over_the_bulk's_if_all_states_had_one_lifetime": 0.351}}, "density_of_states_at_the_chemical_potential_per_eV_and_atom_of_the_conductor": 1.17, "the_bulk's_density_of_states": 0.91}}, "agreement_on_the_conductance_per_area": {"[011]": {"range_across_methods_as_percent_of_their_mean": 11, "it_is": "below the bulk's in every method"}, "[001]": {"range_across_methods_as_percent_of_their_mean": 13, "it_is": "below the bulk's in every method"}}, "inside_the_film": {"about": "In r²SCAN. The shares of the conductance along [011] weigh each state by its projections on the atoms' spheres, which favour d orbitals.", "layers": 6, "spacings_of_the_top_layers_in_the_bulk_and_here_A": [[1.926, 1.996], [1.926, 1.879], [1.926, 1.948]], "the_cover": {"atoms_per_nm2": 6.7, "height_over_the_conductor's_highest_atom_A": 0.84, "bonds_within_1.25_times_its_shortest_A": {"Ir": [2.1, 2.1, 2.1, 2.1]}, "percent_of_the_conductance": 1.7}, "percent_of_the_conductance_by_layer_from_the_top": [["Ir2", 14.5], ["Ir2", 17.1], ["Ir2", 15.7], ["Ir2", 14.4], ["Ir2", 17.2], ["Ir2", 19.5]]}, "structure_in_r²SCAN": {"repeat_A": [[2.724, 2.724, 0.0], [-2.724, 2.724, 0.0]], "currents'_directions": {"[011]": [1.0, 0.0, 0.0], "[001]": [0.707, 0.707, 0.0]}, "atoms_A": [["Ir", 1.343, 1.363, 7.555], ["Ir", -0.019, 0.001, 9.377], ["Ir", 1.343, 1.363, 11.318], ["Ir", -0.019, 0.001, 13.267], ["Ir", 1.343, 1.363, 15.141], ["Ir", -0.019, 0.001, 17.141], ["Ir", 1.343, 4.087, 7.556], ["Ir", -0.019, 2.725, 9.377], ["Ir", 1.343, 4.087, 11.319], ["Ir", -0.019, 2.725, 13.267], ["Ir", 1.343, 4.087, 15.15], ["Ir", -0.019, 2.725, 17.141], ["N", 1.343, 1.363, 17.983]]}, "notes_on_the_results": {"doubts": ["In r²SCAN the cover is unstable to its molecules at this coverage."]}, "run_times": ["r²SCAN relaxation of a bulk crystal, in VASP, 2 runs (1 atoms): 13 to 29 s each on 16 vCPUs (AMD EPYC).", "r²SCAN bands of a bulk crystal, in VASP (1 atoms): 200 s on 16 vCPUs (AMD EPYC).", "PBEsol relaxation of a bulk crystal, in VASP, 2 runs (1 atoms): 6 to 26 s each on 16 vCPUs (AMD EPYC).", "PBEsol bands of a bulk crystal, in VASP (1 atoms): 95 s on 16 vCPUs (AMD EPYC).", "RPBE relaxation of a bulk crystal, in VASP, 2 runs (1 atoms): 7 to 15 s each on 16 vCPUs (AMD EPYC).", "RPBE bands of a bulk crystal, in VASP (1 atoms): 379 s on 16 vCPUs (AMD EPYC).", "PBEsol bands with spin–orbit coupling of a bulk crystal, in VASP (1 atoms): 740 s on 16 vCPUs (AMD EPYC).", "PBEsol relaxation of a film, in VASP, 10 runs (6 to 13 atoms): 46 to 1,582 s each on 16 vCPUs (AMD EPYC, Intel Xeon).", "r²SCAN relaxation of a film, in VASP, 3 runs (6 to 13 atoms): 175 to 1,577 s each on 16 vCPUs (AMD EPYC).", "r²SCAN single point of a film, in VASP, 7 runs (6 to 13 atoms): 56 to 3,443 s each on 16 vCPUs (AMD EPYC, Intel Xeon).", "r²SCAN bands of a film, in VASP, 2 runs (6 to 13 atoms): 1,332 to 4,034 s each on 16 vCPUs (AMD EPYC).", "r²SCAN single point of a bulk crystal, in VASP (1 atoms): 42 s on 16 vCPUs (Intel Xeon).", "PBEsol bands of a film, in VASP, 2 runs (6 to 13 atoms): 615 to 2,067 s each on 16 vCPUs (Intel Xeon).", "PBEsol single point of a bulk crystal, in VASP (1 atoms): 30 s on 16 vCPUs (Intel Xeon).", "RPBE bands of a film, in VASP, 2 runs (6 to 13 atoms): 696 to 2,390 s each on 16 vCPUs (AMD EPYC).", "RPBE single point of a bulk crystal, in VASP (1 atoms): 15 s on 16 vCPUs (AMD EPYC).", "PBEsol bands with spin–orbit coupling of a film, in VASP, 2 runs (6 to 13 atoms): 2,746 to 12,115 s each on 16 vCPUs (AMD EPYC).", "r²SCAN relaxation of a molecule, in VASP, 2 runs (2 atoms): 21 to 35 s each on 16 vCPUs (AMD EPYC).", "r²SCAN single point of a molecule, in VASP (2 atoms): 20 s on 16 vCPUs (AMD EPYC).", "PBEsol single point of a film, in VASP (6 atoms): 33 s on 16 vCPUs (AMD EPYC).", "PBEsol relaxation of a molecule, in VASP, 2 runs (2 atoms): 8 to 25 s each on 16 vCPUs (AMD EPYC, Intel Xeon).", "PBEsol single point of a molecule, in VASP (2 atoms): 11 s on 16 vCPUs (AMD EPYC).", "RPBE single point of a film, in VASP (6 atoms): 39 s on 16 vCPUs (AMD EPYC).", "RPBE relaxation of a molecule, in VASP, 2 runs (2 atoms): 7 to 18 s each on 16 vCPUs (AMD EPYC, Intel Xeon).", "RPBE single point of a molecule, in VASP (2 atoms): 19 s on 16 vCPUs (AMD EPYC)."]}